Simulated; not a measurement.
{"formula": "K2Li2ZrSe4", "space_group": "C2/m", "property": "band gap", "method": {"name": "HSE06, without phonons or spin–orbit coupling, but for the values that name the coupling", "program": "dft", "known_error": "In our tests on 150 semiconductors to which it gave 1 to 4 eV, HSE06 missed the measured gap by 0.3 eV on average, and was up to about 1 eV too narrow in ionic ones."}, "notes": ["In our tests on 16 gaps under 4 eV, HSE06 with the coupling was 0.2 eV narrower than measured on average, and it can be 1 eV narrower in an ionic crystal."], "structure": {"cell": {"a": 15.013, "b": 4.057, "c": 7.707, "beta": 110.25}, "sites": [["K", "4i", 0.1377, 0, 0.561], ["Li", "4i", 0.3192, 0, 0.0153], ["Zr", "2a", 0, 0, 0], ["Se", "4i", 0.1911, 0, 0.1746], ["Se", "4i", 0.4862, 0, 0.231]], "relaxed_in": "r²SCAN", "starting_structure": "a calculated one from the Alexandria database"}, "values": {"band_gap_eV": 1.67, "gap_type": "direct", "valence_top_at": "Γ", "conduction_bottom_at": "Γ", "least_direct_gap_eV": 1.67, "band_gap_with_spin_orbit_eV": 1.59}, "ground_state": {"method": "r²SCAN", "program": "dft", "energy_above_hull_meV_per_atom": 0, "band_gap_eV": 1.22, "magnetic_order": "none"}, "notes_on_the_results": {"notes": ["The gap with spin–orbit coupling is HSE06's, less the 0.08 eV that the coupling takes from the gap in r²SCAN on this structure."]}, "run_times": {"this_property": ["HSE06 single point with band energies (9 atoms, 80 k-points, bands at 3 k-points): 61 s on 16 vCPUs (Intel Xeon).", "r²SCAN+SOC single point with band energies (9 atoms, 48 k-points, with a search for the band edges over many further k-points): 26 s on 16 vCPUs (Intel Xeon).", "Together these used 23 vCPU-minutes.", "Of these, the runs added for a study of the band edges with spin–orbit coupling (methods run: r²SCAN+SOC) used 6.9 vCPU-minutes.", "A calculation may also rest on runs that weren't added for it."]}}